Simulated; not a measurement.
{"material": "amorphous SiO₂/largely crystalline HfO₂ with an oxide layer of 75% Ce and 25% Dy", "family": "dipole layers between amorphous silica and largely crystalline hafnia", "design": {"dopant": "Ce", "codopant": "Dy", "share": 25}, "added_cations_1e14_per_cm2": {"Ce": 5.44, "Dy": 1.81}, "method": "Learned potentials made this structure. NEP89 quenched the two films, and PET-MAD relaxed them, and then, with every mass set to 25 u, melted the middle of the stack at 5000 K, held it at 3200 K for 4.5 ps, cooled it to 1400 K in 9 ps and then to 100 K, and relaxed it. r²SCAN in our DFT code at 500 eV (PAW, Γ point, dipole correction) then relaxed it for up to 12 steps, towards 0.12 eV/Å. Atoms tagged 0 stayed where the potentials put them, and those tagged 2 moved as one body. The undoped stacks' and crystalline oxides' values were calculated beforehand in our DFT code, with the same PAW files. A threshold shift is the vacuum step of a blank, which is the same stack with a layer of HfO₂, less this stack's. The learned potential is poor for open 4f shells, so it melted Y in place of Dy, and only the DFT relaxation tells the two apart. There Dy is trivalent, with its 4f electrons held in the core, so their levels are left out of the gap.", "check_against_measurements": "This method missed its check: for six elements, differences between mean shifts were 0.32 V off, where 0.25 was allowed and predicting no change gives 0.44. That supports a large change's direction, and not its size. The other quantities are unchecked. No measured shift was compared for Ce. Measured with Dy alone, in other stacks: about −0.25 V from a 1 nm cap, of which an unknown share reached the interface (Van Elshocht et al., Journal of Vacuum Science and Technology B 27, 209, 2009).", "limits": "There is no silicon channel, gate metal or fixed charge, and the layer was put at the interface by hand. The potentials have no explicit long-range electrostatics. PET-MAD's energies favour large dipoles more than r²SCAN's do, so it probably exaggerates differences between layers. The slab's free faces can set its gap. The melt's height is fixed by an assumed volume for each oxide, which the added thickness mostly repeats.", "note": "This is one small glass. Its step scatters from glass to glass by 0.6 to 1.2 V, depending on the layer, so only the mean of many is a prediction. A state's shares are as our DFT code divides it among the atoms, and another division would give other shares.", "caution": "Some of these results are doubtful; see the notes after them.", "zero_of_the_shifts": "The blank only adds HfO₂ to HfO₂, which should shift nothing, yet its vacuum step lies 0.26 ± 0.05 V from that of the stack with no layer, for an unknown cause. So the zero of these shifts is unsure by about that much, and those from the blank were mostly more negative than the measured ones.", "threshold_shift_of_all_cells_V": {"mean": -0.391, "standard_error": 0.057, "cells": 126, "mean_from_the_stack_with_no_layer": -0.13}, "r2SCAN": {"vacuum_step_hafnia_less_silica_eV": -1.456, "slab_gap_eV": 1.545, "highest_filled_state_shares": {"O": 0.95, "Si": 0.0, "Hf": 0.05, "Ce": 0.0, "Dy": 0.0}, "lowest_empty_state_shares": {"O": 0.04, "Si": 0.0, "Hf": 0.0, "Ce": 0.96, "Dy": 0.0}, "threshold_shift_V": -0.204, "largest_force_left_eV_per_angstrom": 0.293, "dopants": {"Ce": {"effective_coordination_number": 4.48, "oxygen_bond_angstrom": 2.21, "share_of_its_oxygens_on_Si": 0.38, "share_of_its_oxygens_on_Hf": 0.38}, "Dy": {"effective_coordination_number": 5.12, "oxygen_bond_angstrom": 2.255, "share_of_its_oxygens_on_Si": 0.31, "share_of_its_oxygens_on_Hf": 0.54}}, "Si_O_Si_bridges": 43, "oxygens_on_one_Si": 10, "O_O_bonds": 0}, "structure_from_the_learned_potentials": {"cell_angstrom": [10.5, 10.5, 30.0], "elements": "O O O O O O Si O O O O Si O Si O O O O O O Si Si O O O Si O O Si Si O O Si O O O Si Si O O O Si O Si O Si O O O O O Si Si Si O O Si Si O Si O Si O Si O O O Si O O O Si O Hf Hf O O Hf O Hf Hf O O Hf O O Hf O O O O O Hf Hf Hf O O O O O O Hf O Hf O O O Hf O Hf O Hf Hf Hf O O Hf O O O O O O Hf O O O O O O O O Hf O O O Hf Hf O O Hf Hf O O O O Ce O O O Ce O O Ce O O O Ce O Dy O O O Ce Ce O Dy", "tags": "01110010100100101010101110010100001011001011010001100111001001001101110112221122112222222111111122212222122211122111112121111222112112212122211111111111111111111111111", "positions_angstrom": [[5.513, 0.102, 5.784], [9.53, 0.513, 9.887], [10.104, 5.84, 12.201], [4.566, 5.755, 14.963], [1.048, 9.253, 6.547], [4.401, 6.578, 8.672], [4.369, 3.645, 9.937], [0.268, 1.223, 5.742], [1.582, 3.597, 11.698], [9.171, 1.807, 7.729], [7.974, 6.078, 5.614], [6.26, 2.062, 14.136], [6.774, 4.021, 6.593], [9.333, 6.546, 8.356], [7.912, 1.981, 11.365], [2.059, 8.61, 8.861], [8.767, 10.064, 12.335], [5.366, 3.629, 8.674], [9.466, 6.814, 9.96], [2.837, 3.448, 9.234], [5.111, 7.66, 9.664], [8.251, 4.642, 6.393], [4.31, 4.853, 10.959], [7.449, 5.182, 12.592], [1.041, 10.357, 18.63], [6.03, 10.327, 8.798], [4.247, 4.987, 6.63], [6.382, 0.178, 10.331], [10.263, 1.562, 8.881], [2.327, 8.686, 10.443], [8.074, 7.434, 7.801], [4.642, 2.486, 6.375], [9.298, 1.867, 6.108], [9.106, 3.44, 5.671], [0.022, 1.393, 12.045], [2.879, 0.58, 6.283], [6.295, 1.497, 11.284], [0.306, 6.383, 10.873], [4.71, 0.629, 8.257], [7.489, 8.835, 5.688], [9.19, 8.175, 13.932], [4.408, 0.924, 6.667], [1.293, 7.641, 11.153], [1.349, 0.424, 12.383], [7.22, 0.104, 7.744], [1.919, 3.074, 13.19], [5.75, 8.758, 8.56], [9.016, 5.047, 7.782], [2.831, 7.26, 6.726], [2.377, 1.509, 13.009], [2.013, 10.151, 11.113], [1.318, 0.357, 6.663], [1.547, 7.996, 7.453], [1.498, 3.798, 10.099], [3.047, 4.101, 13.716], [1.1, 5.349, 9.914], [7.268, 7.373, 6.368], [4.265, 6.544, 7.05], [6.204, 7.076, 10.679], [5.257, 3.793, 7.062], [1.049, 0.831, 8.2], [4.196, 4.174, 14.88], [5.643, 7.14, 6.408], [7.098, 10.354, 6.132], [5.088, 2.416, 10.786], [3.905, 8.326, 10.608], [0.276, 7.023, 7.736], [9.12, 0.857, 11.402], [5.32, 8.364, 16.8], [0.241, 2.913, 9.591], [8.124, 0.929, 5.47], [9.652, 9.69, 13.779], [9.267, 0.056, 17.502], [0.417, 1.864, 24.099], [0.417, 7.119, 24.097], [5.67, 3.017, 24.52], [0.402, 4.865, 18.708], [5.632, 3.423, 19.223], [9.171, 8.268, 24.522], [9.168, 9.704, 22.993], [0.612, 0.692, 20.431], [7.001, 10.128, 18.663], [2.162, 8.266, 24.523], [7.417, 7.12, 24.102], [7.416, 0.614, 22.512], [3.916, 0.614, 22.51], [2.167, 4.453, 23.0], [5.668, 8.268, 24.53], [9.168, 5.826, 24.471], [3.856, 7.181, 18.546], [5.629, 1.934, 20.588], [0.426, 7.627, 18.752], [2.118, 3.339, 19.28], [3.757, 7.157, 16.513], [7.237, 0.634, 20.417], [9.178, 4.707, 20.816], [7.42, 3.341, 22.706], [3.917, 5.866, 22.515], [0.42, 5.857, 22.518], [6.069, 2.408, 17.511], [0.419, 3.331, 22.708], [3.916, 7.117, 24.102], [5.664, 0.576, 24.467], [2.166, 9.702, 22.992], [0.755, 9.81, 13.387], [0.417, 8.581, 22.699], [2.17, 5.824, 24.472], [5.669, 4.457, 22.996], [9.186, 10.231, 20.692], [3.934, 0.688, 20.395], [7.788, 2.492, 14.436], [5.667, 9.705, 22.998], [9.171, 4.455, 22.999], [5.656, 8.545, 18.753], [2.226, 5.706, 16.308], [3.832, 2.096, 18.83], [0.394, 6.22, 20.334], [5.62, 9.883, 20.868], [2.165, 3.013, 24.528], [5.681, 4.715, 20.896], [3.918, 3.34, 22.711], [3.905, 4.546, 18.995], [2.283, 1.909, 20.72], [3.892, 6.038, 20.38], [2.214, 7.225, 20.477], [9.166, 0.574, 24.466], [3.918, 8.588, 22.713], [0.416, 0.607, 22.514], [9.384, 2.925, 17.067], [7.392, 7.458, 18.692], [7.416, 5.867, 22.518], [0.129, 2.443, 19.686], [7.386, 6.162, 20.338], [9.168, 3.016, 24.525], [5.665, 5.826, 24.47], [2.387, 8.475, 16.827], [7.418, 1.87, 24.095], [2.195, 8.623, 18.858], [7.416, 8.588, 22.711], [2.166, 0.572, 24.464], [3.916, 1.866, 24.096], [9.14, 3.655, 19.025], [2.224, 9.866, 20.841], [6.347, 7.549, 13.277], [5.992, 1.162, 12.818], [9.138, 7.241, 20.597], [7.754, 1.339, 16.789], [5.451, 3.502, 14.005], [5.578, 7.212, 20.421], [1.599, 2.734, 17.368], [9.096, 4.092, 13.362], [0.681, 3.199, 14.241], [3.973, 9.94, 18.762], [7.966, 7.456, 12.266], [7.315, 4.695, 18.88], [3.899, 3.255, 16.119], [2.079, 4.712, 20.848], [4.116, 1.206, 16.809], [7.912, 2.124, 19.322], [9.088, 8.769, 18.872], [9.437, 0.248, 14.96], [5.825, 1.055, 15.332], [2.442, 0.591, 15.772], [0.564, 0.899, 16.544], [0.625, 4.558, 16.294], [9.435, 5.117, 15.046], [5.332, 5.68, 12.633]]}, "structure_after_r2SCAN": {"cell_angstrom": [10.5, 10.5, 30.0], "elements": "O O O O O O Si O O O O Si O Si O O O O O O Si Si O O O Si O O Si Si O O Si O O O Si Si O O O Si O Si O Si O O O O O Si Si Si O O Si Si O Si O Si O Si O O O Si O O O Si O Hf Hf O O Hf O Hf Hf O O Hf O O Hf O O O O O Hf Hf Hf O O O O O O Hf O Hf O O O Hf O Hf O Hf Hf Hf O O Hf O O O O O O Hf O O O O O O O O Hf O O O Hf Hf O O Hf Hf O O O O Ce O O O Ce O O Ce O O O Ce O Dy O O O Ce Ce O Dy", "tags": "01110010100100101010101110010100001011001011010001100111001001001101110112221122112222222111111122212222122211122111112121111222112112212122211111111111111111111111111", "positions_angstrom": [[5.513, 0.102, 5.784], [9.517, 0.511, 9.893], [10.046, 5.717, 12.221], [4.372, 5.358, 15.226], [1.048, 9.253, 6.547], [4.401, 6.578, 8.672], [4.374, 3.656, 9.942], [0.268, 1.223, 5.742], [1.671, 3.435, 11.663], [9.171, 1.807, 7.729], [7.974, 6.078, 5.614], [6.317, 1.767, 14.23], [6.774, 4.021, 6.593], [9.333, 6.546, 8.356], [7.894, 1.935, 11.415], [2.059, 8.61, 8.861], [8.71, 10.014, 12.347], [5.366, 3.629, 8.674], [9.456, 6.763, 9.971], [2.837, 3.448, 9.234], [5.117, 7.658, 9.648], [8.251, 4.642, 6.393], [4.346, 4.862, 10.977], [7.363, 4.994, 12.736], [0.703, 9.355, 18.964], [6.03, 10.327, 8.798], [4.247, 4.987, 6.63], [6.366, 0.175, 10.332], [10.263, 1.562, 8.881], [2.321, 8.597, 10.447], [8.074, 7.434, 7.801], [4.642, 2.486, 6.375], [9.298, 1.867, 6.108], [9.106, 3.44, 5.671], [0.01, 1.281, 12.085], [2.879, 0.58, 6.283], [6.275, 1.472, 11.306], [0.263, 6.312, 10.919], [4.71, 0.629, 8.257], [7.489, 8.835, 5.688], [9.035, 8.027, 13.874], [4.408, 0.924, 6.667], [1.283, 7.557, 11.171], [1.301, 0.267, 12.404], [7.22, 0.104, 7.744], [1.964, 2.892, 13.138], [5.75, 8.758, 8.56], [9.016, 5.047, 7.782], [2.831, 7.26, 6.726], [2.355, 1.304, 13.072], [1.978, 10.05, 11.124], [1.318, 0.357, 6.663], [1.547, 7.996, 7.453], [1.502, 3.753, 10.098], [3.207, 3.803, 13.635], [1.091, 5.296, 9.975], [7.268, 7.373, 6.368], [4.265, 6.544, 7.05], [6.32, 7.111, 10.548], [5.257, 3.793, 7.062], [1.049, 0.831, 8.2], [4.103, 3.779, 15.012], [5.643, 7.14, 6.408], [7.098, 10.354, 6.132], [5.096, 2.435, 10.82], [3.909, 8.273, 10.614], [0.276, 7.023, 7.736], [9.098, 0.807, 11.417], [5.053, 7.589, 17.064], [0.22, 2.902, 9.61], [8.124, 0.929, 5.47], [9.556, 9.523, 13.742], [9.147, -0.939, 17.472], [0.245, 0.946, 24.338], [0.246, 6.201, 24.336], [5.498, 2.099, 24.759], [0.321, 3.91, 18.899], [5.521, 2.515, 19.475], [8.999, 7.35, 24.761], [8.996, 8.786, 23.232], [0.41, -0.18, 20.702], [6.863, 9.236, 18.903], [1.99, 7.348, 24.762], [7.245, 6.202, 24.341], [7.245, -0.303, 22.751], [3.744, -0.304, 22.749], [1.995, 3.535, 23.239], [5.496, 7.35, 24.768], [8.996, 4.908, 24.71], [3.505, 6.29, 18.737], [5.481, 1.029, 20.831], [0.274, 6.677, 19.051], [1.966, 2.381, 19.47], [3.402, 6.548, 16.746], [7.089, -0.264, 20.636], [9.049, 3.813, 21.041], [7.249, 2.423, 22.945], [3.745, 4.948, 22.754], [0.248, 4.939, 22.756], [5.95, 1.641, 17.67], [0.247, 2.414, 22.947], [3.745, 6.199, 24.34], [5.492, -0.341, 24.706], [1.994, 8.784, 23.231], [0.67, 9.629, 13.372], [0.245, 7.663, 22.938], [1.998, 4.906, 24.711], [5.497, 3.539, 23.235], [9.008, 9.331, 20.923], [3.801, -0.211, 20.627], [7.863, 2.159, 14.412], [5.495, 8.787, 23.237], [8.999, 3.537, 23.238], [5.488, 7.7, 18.992], [1.943, 5.07, 16.518], [3.74, 1.165, 19.012], [0.221, 5.27, 20.582], [5.478, 8.982, 21.104], [1.993, 2.096, 24.767], [5.499, 3.817, 21.128], [3.746, 2.422, 22.95], [3.756, 3.61, 19.204], [2.131, 0.982, 20.902], [3.703, 5.095, 20.602], [2.041, 6.3, 20.84], [8.994, -0.344, 24.705], [3.746, 7.67, 22.952], [0.245, -0.311, 22.753], [9.129, 2.234, 17.262], [7.22, 6.591, 18.939], [7.244, 4.949, 22.757], [-0.045, 1.536, 19.894], [7.201, 5.294, 20.571], [8.996, 2.098, 24.764], [5.494, 4.908, 24.709], [1.991, 7.911, 17.114], [7.246, 0.953, 24.334], [1.997, 7.72, 19.317], [7.244, 7.67, 22.95], [1.994, -0.346, 24.703], [3.744, 0.949, 24.335], [8.99, 2.784, 19.256], [2.017, 8.965, 21.101], [6.093, 7.268, 13.223], [5.927, 1.072, 12.819], [8.964, 6.34, 20.828], [7.817, 0.618, 16.8], [5.508, 3.213, 14.359], [5.35, 6.3, 20.59], [1.506, 1.601, 17.553], [9.074, 3.955, 13.535], [0.736, 3.096, 14.164], [3.745, 8.961, 19.118], [7.779, 7.237, 12.225], [7.165, 3.829, 19.14], [3.512, 2.787, 16.096], [1.916, 3.765, 21.06], [4.037, 0.787, 16.828], [7.749, 1.266, 19.558], [8.938, 7.884, 19.102], [9.45, -0.086, 15.084], [5.902, 0.667, 15.352], [2.575, -0.276, 15.846], [0.736, -0.595, 16.753], [0.614, 3.581, 16.482], [9.44, 4.534, 15.403], [5.217, 5.346, 12.875]]}, "notes_on_the_results": {"known_limit": "Where our DFT code holds a lanthanide's 4f shell in the core, it uses pslibrary's PAW files with an added f projector. That projector was set by agreement with VASP, so a repeat in VASP isn't wholly independent. "}, "run_times": ["melt and quench of 2 cells with the learned potential PET-MAD, 64 runs (167 atoms): 2,269 to 6,037 s each on 4 vCPUs (AMD EPYC, Intel Xeon).", "r²SCAN relaxation in our DFT code, 127 runs (167 atoms): 453 to 4,989 s each on 16 vCPUs (AMD EPYC, Intel Xeon).", "HSE06 single point in our DFT code, 4 runs (167 atoms): 740 to 1,771 s each on 16 vCPUs (Intel Xeon).", "r²SCAN relaxation in our DFT code, with no result as it passed its time limit: 21,604 s on 16 vCPUs (Intel Xeon)."]}